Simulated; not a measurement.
{"formula": "Ti2NiZn3", "space_group": "P6/mmm", "property": "a calculation that gave no result", "of": {"calculation": "magnetocrystalline anisotropy", "settings": {"functional": "r2SCAN", "self-consistent": false}}, "method": {"name": "magnetocrystalline anisotropy, for the crystal as relaxed in r²SCAN", "program": "dft"}, "notes": ["The remaining notes are on the crystal's structure and ground state.", "r²SCAN can give a metal moments that are too large, or that the real one lacks, and can choose the wrong order."], "structure": {"cell": {"a": 8.394, "c": 2.786}, "sites": [["Ti", "1a", 0, 0, 0], ["Ti", "3f", 0.5, 0, 0], ["Ni", "2d", "1/3", "2/3", 0.5], ["Zn", "6m", 0.1683, 0.3366, 0.5]], "relaxed_in": "r²SCAN", "starting_structure": "a calculated one from the Alexandria database"}, "ground_state": {"method": "r²SCAN", "program": "dft", "energy_above_hull_meV_per_atom": 96, "magnetic_order": "ferrimagnetic"}, "notes_on_the_results": {"notes": ["The anisotropy is not settled, since the spins' response to spin–orbit coupling could not be solved."]}, "run_times": {"this_calculation": ["r²SCAN single point with force-theorem magnetic anisotropy, stopped by an error (12 atoms, 325 k-points, spin-polarised): 31 s on 16 vCPUs (AMD EPYC)."]}}